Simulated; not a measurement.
{"conductor": "Ru2Si (space group Pnma)", "space_group": "Pnma (62)", "shape": "a free-standing wire along [001]", "atoms_in_the_bare_cut's_repeat": "Ru10Si5", "nominal_diameter_nm_at_r²SCAN's_lattice": 0.58, "series": ["The wires of Ru2Si (space group Pnma) along [001]"], "about": "The ballistic conductance counts the channels that are open along the current, with the atoms at rest. It's the most that this perfect periodic structure could pass, with ideal contacts, and isn't a resistivity: a real line conducts far less once it's longer than a mean free path, and roughness can scatter its surface's states most.", "method": "Plane-wave PAW DFT in VASP, in r²SCAN, PBEsol and RPBE, at 450 eV, with the datasets Si and Ru_pv, about 11 Å of vacuum and no dipole correction. The structure is r²SCAN's, and in PBEsol and RPBE it's scaled evenly to that method's own bulk volume, without being relaxed again. The self-consistent run, which gives the work function, has a Gaussian smearing of 0.06 eV, and k-points that span 60 Å or more. In its fixed potential we took the bands and their slopes at 27 k-points in r²SCAN, on a mesh that is 3 times as fine near the Fermi level. Our own script then continued each level linearly across its cell of that mesh, found the chemical potential at 300 K, and averaged the number of open channels over the electrons' energies. The bulk's values are calculated likewise, along the same direction. The nominal diameter and cross-section are those of a cylinder that holds the conductor's atoms at the bulk's mean volume for an atom. The excess energy is at 0 K, over as much of the bulk crystal as its atoms make. 1 fΩ m² is 10⁻¹⁵ Ω m², and one quantum is 77.5 µS.", "structure_found_by": "Of the round cuts of about this diameter through the crystal, we took the one that breaks the fewest bonds for its girth and keeps near the formula, by a count of bonds and not by DFT. It keeps r²SCAN's bulk lattice along its axis, in the shortest repeat. PBEsol relaxed all its atoms, both as cut and from a shaken start with no symmetry. The shaken one ended no lower, to within 6 meV, so r²SCAN then relaxed the other. Longer repeats and other packings weren't searched, so it needn't be the lowest form, and a real wire might reconstruct or break up. r²SCAN's relaxation has 0.1 eV of smearing, and k-points that span 80 Å or more. With those it also tried a start with parallel moments and one with mixed signs. The cell is 0.064 eV lower with moments, so it was relaxed again with them, and the other methods start from those. Each method's final run also started from larger moments, whose state is taken, with no further relaxation, if it's over 3 meV lower. r²SCAN was also searched again with its final run's settings, from parallel and mixed moments, and the lowest settled state is taken if it's over 3 meV lower, in that method alone and with no further relaxation. Another magnetic order may be lower still.", "tests": "Our sums gave free electrons' exact conductance within 1% in one, two and three dimensions, but they can miscount at a node or a small gap, usually upwards, unless the mesh there is very fine. Several metals' bulk conductances are within about 1% of those that a second code, our DFT code, gave by another method, and CoSi's and CuAl2's within 3%. A finer mesh moved most tested bulks' by at most about 1%. In six wires, of Cu, Ru, Mo, NiAl, CoSi and NbAs, a cutoff of 600 eV, 5 Å more vacuum or denser k-points in the self-consistent run moved r²SCAN's conductance by at most 1.3%, its excess energy by 0.2% and its work function by 0.09 eV (2%). Two other settings matter more. ", "lab_check": "The conductance hasn't been checked against measurements. The work functions missed our check, on 24 clean faces of ten elements, in films of 1.5 nm or more, against Derry, Kern and Worth's recommended values (as arXiv:1902.07811 quotes them). On average r²SCAN's were 0.28 eV (5.9%) off, PBEsol's 0.20 eV (4.2%) and RPBE's 0.41 eV (8.7%), mostly too low, where our mark was 5%. Their changes between faces were 38 to 43% off, against a mark of 35%, though about 89% had the right sign.", "doubts": ["Some of these results are doubtful; see the notes after them."], "results": {"r²SCAN": {"ballistic_conductance_along": {"[001]": {"in_quanta_of_2e2_over_h": 0.0637, "per_area_of_the_cross_section_per_fOhm_m2": 0.0187, "the_bulk's_per_fOhm_m2": 0.542, "over_the_bulk's": 0.0345, "quanta_with_the_chemical_potential_shifted_by_eV": {"-0.2": 1.64, "-0.1": 0.559, "+0.1": 0.536, "+0.2": 0.796}, "conductivity_over_the_bulk's_if_all_states_had_one_lifetime": 0.0072}}, "gap_eV": 0.16, "density_of_states_at_the_chemical_potential_per_eV_and_atom_of_the_conductor": 0.0991, "the_bulk's_density_of_states": 0.721, "work_function_eV": 4.56, "excess_energy_eV_per_atom": 1.46, "excess_energy_per_nominal_surface_J_m2": 2.6, "moments_in_the_atoms'_spheres_muB": {"least": -0.56, "most": 0.66, "sum": 1.8}}, "PBEsol": {"lengths_scaled_by": 0.9958, "ballistic_conductance_along": {"[001]": {"in_quanta_of_2e2_over_h": 1.11, "per_area_of_the_cross_section_per_fOhm_m2": 0.327, "the_bulk's_per_fOhm_m2": 0.547, "over_the_bulk's": 0.599, "quanta_with_the_chemical_potential_shifted_by_eV": {"-0.2": 1.04, "-0.1": 1.18, "+0.1": 1.38, "+0.2": 1.15}, "percent_in_the_up_spin": 48, "conductivity_over_the_bulk's_if_all_states_had_one_lifetime": 0.222}}, "density_of_states_at_the_chemical_potential_per_eV_and_atom_of_the_conductor": 0.979, "the_bulk's_density_of_states": 0.737, "work_function_eV": 4.63, "excess_energy_eV_per_atom": 1.579, "excess_energy_per_nominal_surface_J_m2": 2.84, "moments_in_the_atoms'_spheres_muB": {"least": -0.04, "most": 0.14, "sum": 0.41}}, "RPBE": {"lengths_scaled_by": 1.0103, "ballistic_conductance_along": {"[001]": {"in_quanta_of_2e2_over_h": 1.02, "per_area_of_the_cross_section_per_fOhm_m2": 0.294, "the_bulk's_per_fOhm_m2": 0.533, "over_the_bulk's": 0.552, "quanta_with_the_chemical_potential_shifted_by_eV": {"-0.2": 1.17, "-0.1": 1.16, "+0.1": 1.31, "+0.2": 1.26}, "percent_in_the_up_spin": 53, "conductivity_over_the_bulk's_if_all_states_had_one_lifetime": 0.252}}, "density_of_states_at_the_chemical_potential_per_eV_and_atom_of_the_conductor": 0.833, "the_bulk's_density_of_states": 0.802, "work_function_eV": 4.42, "excess_energy_eV_per_atom": 1.262, "excess_energy_per_nominal_surface_J_m2": 2.21, "moments_in_the_atoms'_spheres_muB": {"least": -0.17, "most": 0.27, "sum": 0.7}}, "PBEsol+SOC": {"no_result": "It's magnetic in PBEsol, and we added spin–orbit coupling only where there are no moments."}}, "agreement_on_the_conductance_per_area": {"[001]": {"range_across_methods_as_percent_of_their_mean": 145, "it_is": "below the bulk's in every method"}}, "inside_the_wire": {"about": "In r²SCAN.", "a_bond_joins_atoms_of_the_ideal_cut_within_A": 2.94, "percent_of_the_bulk's_bonds_lost": 44, "mean_change_in_a_bond's_length_percent": -2.9, "widest_distance_across_between_nuclei_A": 4.7, "percent_of_atoms_that_lost_a_bond": 100}, "structure_in_r²SCAN": {"repeat_A": [[7.3983, 0.0, 0.0]], "currents'_directions": {"[001]": [1.0, 0.0, 0.0]}, "atoms_A": [["Si", 2.805, 5.185, 6.495], ["Ru", 0.363, 4.606, 6.667], ["Si", 6.679, 2.514, 8.078], ["Ru", 4.355, 2.832, 7.536], ["Ru", 5.294, 4.709, 6.234], ["Ru", 5.795, 4.641, 8.806], ["Ru", 1.651, 2.614, 7.818], ["Ru", 2.47, 3.187, 5.556], ["Ru", 3.174, 4.433, 8.97], ["Si", 0.75, 4.273, 9.271], ["Ru", 6.898, 2.5, 5.788], ["Si", 6.429, 6.589, 7.468], ["Ru", 4.079, 6.448, 7.872], ["Si", 4.694, 2.605, 5.102], ["Ru", 1.383, 6.239, 8.108]], "their_moments_muB": [-0.01, -0.27, -0.01, 0.47, 0.64, 0.23, 0.32, 0.56, 0.22, -0.02, -0.55, -0.02, 0.58, 0.0, -0.36]}, "notes_on_the_results": {"doubts": ["An atom moved by 0.8 Å from the ideal cut, so this has partly rebuilt itself, and may no longer have the named faces or the crystal's packing.", "It has moments in r²SCAN, unlike the bulk in these runs. r²SCAN tends to overestimate a metal's moments, so they may be too large or spurious.", "The methods differ by over half on the largest moment, which is part of their spread.", "In r²SCAN it has a gap, so only thermal carriers conduct, and their number is very unsure, as these functionals usually underestimate gaps. The work function is then counted from within that gap."]}, "run_times": ["r²SCAN relaxation of a bulk crystal, in VASP, 2 runs (12 atoms): 245 to 677 s each on 16 vCPUs (AMD EPYC).", "r²SCAN bands of a bulk crystal, in VASP (12 atoms): 1,125 s on 32 vCPUs (AMD EPYC).", "PBEsol relaxation of a bulk crystal, in VASP, which ended unfinished (12 atoms): 530 s on 16 vCPUs (Intel Xeon).", "PBEsol relaxation of a bulk crystal, in VASP (12 atoms): 168 s on 16 vCPUs (AMD EPYC).", "PBEsol bands of a bulk crystal, in VASP (12 atoms): 835 s on 32 vCPUs (AMD EPYC).", "RPBE relaxation of a bulk crystal, in VASP, 2 runs (12 atoms): 125 to 547 s each on 16 vCPUs (AMD EPYC, Intel Xeon).", "RPBE bands of a bulk crystal, in VASP (12 atoms): 898 s on 32 vCPUs (Intel Xeon).", "PBEsol bands with spin–orbit coupling of a bulk crystal, in VASP (12 atoms): 3,852 s on 32 vCPUs (AMD EPYC).", "PBEsol relaxation of a wire, in VASP, which ended unfinished (15 atoms): 801 s on 32 vCPUs (Intel Xeon).", "PBEsol relaxation of a wire, in VASP, 2 runs (15 atoms): 82 to 911 s each on 32 vCPUs (AMD EPYC, Intel Xeon).", "r²SCAN relaxation of a wire, in VASP, which ended unfinished, 3 runs (15 atoms): 575 to 2,768 s each on 32 vCPUs (Intel Xeon).", "r²SCAN relaxation of a wire, in VASP, 2 runs (15 atoms): 727 to 2,149 s each on 32 vCPUs (AMD EPYC, Intel Xeon).", "r²SCAN single point of a wire, in VASP, 5 runs (15 atoms): 416 to 5,248 s each on 32 vCPUs (AMD EPYC, Intel Xeon).", "r²SCAN bands of a wire, in VASP (15 atoms): 1,097 s on 32 vCPUs (AMD EPYC).", "r²SCAN single point of a bulk crystal, in VASP (12 atoms): 776 s on 16 vCPUs (AMD EPYC).", "PBEsol bands of a wire, in VASP (15 atoms): 833 s on 32 vCPUs (AMD EPYC).", "PBEsol single point of a wire, in VASP (15 atoms): 117 s on 32 vCPUs (Intel Xeon).", "PBEsol single point of a bulk crystal, in VASP (12 atoms): 526 s on 16 vCPUs (AMD EPYC).", "RPBE bands of a wire, in VASP (15 atoms): 770 s on 32 vCPUs (Intel Xeon).", "RPBE single point of a wire, in VASP (15 atoms): 198 s on 32 vCPUs (AMD EPYC).", "RPBE single point of a bulk crystal, in VASP (12 atoms): 599 s on 16 vCPUs (AMD EPYC)."]}